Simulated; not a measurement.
{"formula": "TlClO4", "space_group": "Pnma", "property": "Bader charges", "method": {"name": "r²SCAN, with Bader's analysis of the density", "program": "our DFT code", "known_error": "In our tests on over 100 crystals, our DFT code's and VASP's mean charges of an element differed by 0.01 e in the median, and by about 0.3 e at most, in perchlorates, where our DFT code's match a calculation with all the electrons."}, "notes": ["A Bader charge is not an oxidation state: in a salt it's usually smaller, and in an alloy it also counts how the atoms share the space.", "Our own script averages the atoms' charges, and gives any maximum of the density on a bond between two like atoms of a non-metal or metalloid to those atoms.", "The values leave out spin–orbit coupling.", "The remaining notes are on the crystal's structure and ground state.", "The gap in r²SCAN is typically 20 to 30% too narrow, by our tests.", "With spin–orbit coupling a gap in r²SCAN is usually too narrow, so it needn't be nearer the real one than the gap without."], "caution": "The crystal's structure or ground state is in some doubt; see the notes after the results.", "structure": {"cell": {"a": 9.28, "b": 5.77, "c": 7.476}, "sites": [["Tl", "4c", 0.1782, 0.25, 0.1673], ["Cl", "4c", 0.0723, 0.25, 0.6901], ["O", "4c", 0.192, 0.25, 0.5652], ["O", "4c", 0.4369, 0.25, 0.9041], ["O", "8d", 0.0822, 0.045, 0.8035]], "relaxed_in": "r²SCAN", "starting_structure": "a calculated one from the Materials Cloud three-dimensional crystals database, as copied in the data set Massive Atomic Diversity"}, "values": {"mean_charges_e": {"Tl": 0.91, "Cl": 3.29, "O": -1.05}, "mean_basin_volumes_Å3": {"Tl": 29.2, "Cl": 5.4, "O": 16.2}}, "ground_state": {"method": "r²SCAN", "program": "our DFT code", "energy_above_hull_meV_per_atom": 104, "magnetic_order": "none"}, "notes_on_the_results": {"notes": ["The remaining notes are on the crystal's structure and ground state.", "Learned potentials relaxed some other structures of this formula and put them higher, and DFT didn't calculate them, so one may still be lower."]}, "run_times": {"this_property": ["Our DFT code, r²SCAN single point with Bader charges (24 atoms, 96 k-points): 35 s on 4 vCPUs (AMD EPYC)."]}}